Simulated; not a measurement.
{"formula": "C14H12O6S3", "space_group": "C2/c", "property": "spin–orbit splittings at the band edges", "method": {"name": "r²SCAN with spin–orbit coupling", "program": "dft", "known_error": "In our tests on 11 semiconductors with no atom heavier than tellurium, r²SCAN's split-off energies were typically 5% under the measured ones (in Carrier and Wei, arXiv:cond-mat/0403409), while its gaps are usually too narrow, and its spin splittings have had only one test against measurement (Sakano et al., arXiv:1205.3005)."}, "notes": ["The bands, and so the gap, were made self-consistent with spin–orbit coupling, with no atom moved.", "The crystal has an inversion, which with time reversal keeps every level twofold, so no band's spins are split."], "caution": "The crystal's structure or ground state is in some doubt; see the notes after the results.", "structure": {"cell": {"a": 24.774, "b": 7.072, "c": 8.529, "beta": 103.97}, "sites": [["C", "8f", 0.0235, 0.019, 0.3183], ["C", "8f", 0.0408, 0.1988, 0.3739], ["C", "8f", 0.0874, 0.2005, 0.504], ["C", "8f", 0.105, 0.0178, 0.5467], ["C", "8f", 0.1519, 0.0356, 0.1797], ["C", "8f", 0.1922, 0.4955, 0.3546], ["C", "8f", 0.1989, 0.2862, 0.3369], ["H", "8f", 0.1071, 0.3241, 0.5677], ["H", "8f", 0.1521, 0.4699, 0.8793], ["H", "8f", 0.1952, 0.4304, 0.7451], ["H", "8f", 0.1958, 0.2072, 0.4443], ["H", "8f", 0.2251, 0.4509, 0.954], ["H", "8f", 0.2383, 0.2516, 0.3081], ["O", "8f", 0.0352, 0.4807, 0.1698], ["O", "8f", 0.1543, 0.2225, 0.2034], ["O", "8f", 0.1841, 0.0776, 0.7592], ["S", "4e", 0, 0.3746, 0.25], ["S", "8f", 0.0644, 0.1516, 0.9268]], "relaxed_in": "r²SCAN+rVV10", "starting_structure": "a measured one from the Crystallography Open Database"}, "values": {"r²SCAN_gap_without_the_coupling_eV": 1.89, "r²SCAN_gap_with_the_coupling_eV": 1.89, "valence_top_at": "Γ", "conduction_bottom_at": "Γ", "valence_spin_splitting_meV": 0, "valence_spin_splitting_coefficient_α_eV_Å": 0, "conduction_spin_splitting_meV": 0, "conduction_spin_splitting_coefficient_α_eV_Å": 0}, "ground_state": {"method": "r²SCAN+rVV10", "program": "dft", "energy_above_hull_meV_per_atom": 260, "magnetic_order": "none"}, "notes_on_the_results": {"notes": ["Without the coupling, neither edge is a threefold level that lies clear of the other bands, so no split-off energy is given.", "The remaining notes are on the crystal's structure and ground state.", "In our tests on crystals of molecules, so narrow a gap in r²SCAN+rVV10 was typically 25 to 40% narrower than HSE06's, which may itself be too narrow."]}, "run_times": {"this_property": ["r²SCAN single point, 2 runs (70 atoms): 7 s (15 k-points) and 25 s (64 k-points) on 16 vCPUs (Intel Xeon).", "r²SCAN single point with band energies, 2 runs (70 atoms, 15 k-points): 22 s (bands at 12 k-points) and 35 s (bands at 51 k-points) on 16 vCPUs (Intel Xeon).", "r²SCAN+SOC single point with band energies (70 atoms, 15 k-points, with a search for the band edges over many further k-points): 37 s on 16 vCPUs (Intel Xeon).", "Together these used 34 vCPU-minutes."]}}